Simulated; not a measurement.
{"formula": "WMoSe4", "space_group": "P-6m2", "property": "point defect", "of": {"defect": "Se vacancy", "site": ["Se", "2i", "2/3", "1/3", 0.3737]}, "method": {"name": "DD-RSH-CAM supercell at one k-point, with the atoms held where r²SCAN+rVV10 left them after a search in PBEsol, and corrected for its size", "program": "VASP 6.6.1, with our DFT code for the band gap and the permittivities, and pydefect 0.10.1 for the correction", "known_error": "Seven anion vacancies' levels were 0.2 eV from measured ones on average."}, "notes": ["Charges from +2 to −2 were calculated, in a supercell of 54 atoms whose images lie 9.9 Å apart. There, at one mean-value k-point, away from Γ, VASP relaxed eleven defect structures with PBEsol, and then, with r²SCAN+rVV10, the best at each charge that the defect held. A relaxation stops, often at its first step in the second functional, once it is predicted to gain under 4 meV more in the first or 8 meV in the second, and that gain is counted. One that runs out of steps may have up to 50 meV left. The size correction (after Kumagai and Oba) uses a static permittivity of 6.6 to 15.5 by axis. Of two sites it is on the one that is lowest at a charge of +2, by 0.20 eV in PBEsol. Its other charges were started only there, and on another site its levels may differ."], "caution": "The crystal's structure or ground state is in some doubt; see the notes after the results.", "values": {"host_band_gap_eV": 1.42, "stable_charges": [0, -1], "transition_levels": [{"charges": "0/-1", "above_valence_band_eV": 0.77, "below_conduction_band_eV": 0.64}]}, "structure": {"cell": {"a": 3.305, "c": 13.125}, "sites": [["W", "1a", 0, 0, 0], ["Mo", "1d", "1/3", "2/3", 0.5], ["Se", "2h", "1/3", "2/3", 0.1267], ["Se", "2i", "2/3", "1/3", 0.3737]], "relaxed_in": "r²SCAN+rVV10", "starting_structure": "a calculated one from the Open Quantum Materials Database"}, "ground_state": {"method": "r²SCAN+rVV10", "program": "our DFT code", "energy_above_hull_meV_per_atom": 3, "magnetic_order": "none"}, "notes_on_the_results": {"notes": ["VASP then ran DD-RSH-CAM on three of the defect's structures and on the perfect cell, with the atoms held. Those are the states that were stable in r²SCAN or might become so, and the hybrid hasn't tested any other charge. The valence-band top is the perfect cell's highest level, moved by r²SCAN's step from its k-point to the true top, and the gap of 1.4 eV is DD-RSH-CAM's by our DFT code. These values leave out spin–orbit coupling, which narrows the ground state's gap by 0.07 eV. DD-RSH-CAM's share of exact exchange falls from 100% at short range to 8% at long range, which is the inverse of the crystal's electronic permittivity, and is half way between at 0.4 Å. Where a band edge is made of d levels whose shell isn't full, DD-RSH-CAM's gap can be far too wide: by 1 to 3 eV in the monoxides from MnO to NiO (Liu et al., 2020, J. Phys.: Condens. Matter 32, 015502). In our tests it is 0.7 eV too wide in TiO₂, whose shell is empty, and in LiCoO₂, whose cobalt has no moment, it is 6.5 eV where HSE06 gives 4.2.", "As the Fermi level rises through the gap, the defect's charge goes from 0 to −1. (0/−1) lies 0.77 eV above the valence-band top and 0.64 eV below the conduction-band bottom. No positive state was found to be stable in the gap.", "Counting from the valence-band top, the study from r²SCAN+rVV10's energies, in HSE06's gap of 1.4 eV, has (0/−1) at 0.88 eV. That puts (0/−1) 0.54 eV below HSE06's conduction-band bottom.", "At a charge of 0, its 3 nearest Mo (at first 2.53 Å away) move about 0.05 Å inwards. At a charge of −1, with one unpaired electron and 80% of the atoms' spin on three Mo, its 3 nearest Mo (at first 2.53 Å away) move by under 0.05 Å on average.", "The remaining notes are on the crystal's structure and ground state.", "The crystal's relaxation began in space group Amm2 with 6 atoms in the primitive cell, and ended within 0.03 Å of the higher symmetry of space group P-6m2.", "At its size, the gap in r²SCAN+rVV10 is typically 20 to 40% too narrow, by our tests, and can be under half the real one."]}, "run_times": {"this_property": ["Our DFT code, r²SCAN DFPT permittivity and Born charges with their ground state (6 atoms, 200 k-points, further k-points of its own for the field's response): 37 s on 16 vCPUs (AMD EPYC).", "Our DFT code, RPA@r²SCAN dielectric matrix at one q-point with its ground state (6 atoms, 9 k-points, 1,114 empty bands, 150 eV screening cutoff): 19 s on 16 vCPUs (AMD EPYC).", "Our DFT code, DD-RSH-CAM single point (6 atoms, 128 k-points): 29 s on 16 vCPUs (AMD EPYC).", "Our DFT code, DD-RSH-CAM's screened stand-in single point with band energies (6 atoms, 128 k-points, bands at 4 k-points): 73 s on 16 vCPUs (AMD EPYC).", "Our DFT code, r²SCAN single point, 2 runs (6 atoms): 6 s (96 k-points) and 13 s (363 k-points) on 4 vCPUs (AMD EPYC).", "Our DFT code, r²SCAN single point with band energies, 4 runs (6 atoms): from 12 s (96 k-points, bands at 131 k-points) to 16 s (96 k-points, bands at 56 k-points) on 4 vCPUs (AMD EPYC), summing to 55 s.", "Our DFT code, HSE06 single point with band energies (6 atoms, 128 k-points, bands at 4 k-points): 72 s on 16 vCPUs (AMD EPYC).", "Our DFT code, r²SCAN DFPT Γ-point phonons, permittivity and Born charges with their ground state (6 atoms, 200 k-points, further k-points of its own for the field's response): 44 s on 16 vCPUs (AMD EPYC).", "pydefect, finite-size charge corrections, 13 runs: 2 to 3 s each on 4 vCPUs, summing to 32 s.", "Its runs, timed or not, include those on the perfect crystal, and the semilocal search for the defect's structures."]}}